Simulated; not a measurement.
{"formula": "RbBe2(BO3)F2", "space_group": "R32", "property": "electric field gradients and quadrupole couplings", "method": {"name": "r²SCAN", "program": "dft", "known_error": "In our tests on 74 crystals, 83 quadrupole couplings of various elements lay typically 10% from the measured ones, and within 25% four times in five, though small ones can be far off."}, "notes": ["The gradients are for atoms at rest. Vzz is the tensor's principal value of largest size. A coupling is the size of eQVzz/h, for the isotope's tabulated quadrupole moment Q (Stone, IAEA, INDC(NDS)-0833, 2021).", "The remaining notes are on the crystal's structure and ground state.", "The gap in r²SCAN is typically 20 to 30% too narrow, by our tests."], "structure": {"cell": {"a": 4.442, "c": 19.744}, "sites": [["Rb", "3a", 0, 0, 0], ["Be", "6c", 0, 0, 0.1952], ["B", "3b", 0, 0, 0.5], ["O", "9e", 0.3087, 0, 0.5], ["F", "6c", 0, 0, 0.2725]], "relaxed_in": "r²SCAN", "starting_structure": "a measured one from the Crystallography Open Database"}, "values": {"sites": {"Rb": {"Vzz_1e21_V_per_m2": 4.93, "asymmetry": 0.0, "isotope": "87Rb", "quadrupole_coupling_size_MHz": 15.9, "highest_NQR_line_MHz": 7.95}, "Be": {"Vzz_1e21_V_per_m2": -0.164, "asymmetry": 0.0, "isotope": "9Be", "quadrupole_coupling_size_MHz": 0.21, "highest_NQR_line_MHz": 0.105}, "B": {"Vzz_1e21_V_per_m2": 2.62, "asymmetry": 0.0, "Vzz_axis": "along c", "isotope": "11B", "quadrupole_coupling_size_MHz": 2.57, "highest_NQR_line_MHz": 1.28}, "O": {"Vzz_1e21_V_per_m2": 6.01, "asymmetry": 0.6, "isotope": "17O", "quadrupole_coupling_size_MHz": 3.72, "highest_NQR_line_MHz": 1.05}, "F": {"Vzz_1e21_V_per_m2": 5.35, "asymmetry": 0.0}}}, "ground_state": {"method": "r²SCAN", "program": "dft", "energy_above_hull_meV_per_atom": 0, "magnetic_order": "none"}, "notes_on_the_results": {"notes": ["By Löwdin's projections, B's p orbital along the axis of Vzz holds 0.50 electrons, and the two across it 0.62 each on average. These counts move charge from anions to cations, so they compare only between sites with like neighbours, and to about 0.03 electron. In our tests an imbalance of under 0.2 electron followed the gradient poorly."]}, "run_times": {"this_property": ["r²SCAN single point with electric field gradients (9 atoms, 392 k-points): 5 s on 4 vCPUs (AMD EPYC).", "r²SCAN single point (9 atoms, 392 k-points): 7 s on 4 vCPUs (AMD EPYC).", "Together these used 48 vCPU-seconds."]}}